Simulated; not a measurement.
{"formula": "C12H8F3N3O", "space_group": "P-1", "property": "spin–orbit splittings at the band edges", "method": {"name": "r²SCAN with spin–orbit coupling", "program": "dft", "known_error": "In our tests on 11 semiconductors with no atom heavier than tellurium, r²SCAN's split-off energies were typically 5% under the measured ones (in Carrier and Wei, arXiv:cond-mat/0403409), while its gaps are usually too narrow, and its spin splittings have had only one test against measurement (Sakano et al., arXiv:1205.3005)."}, "notes": ["The bands, and so the gap, were made self-consistent with spin–orbit coupling, with no atom moved.", "The crystal has an inversion, which with time reversal keeps every level twofold, so no band's spins are split.", "Coordinates of k are in the reciprocal axes of the conventional cell.", "The remaining notes are on the crystal's structure and ground state.", "In a crystal of molecules, the gap in r²SCAN+rVV10 was typically 35 to 45% narrower than by G₀W₀ in our tests."], "values": {"r²SCAN_gap_without_the_coupling_eV": 2.6, "r²SCAN_gap_with_the_coupling_eV": 2.6, "valence_top_at": "zone-boundary point k = (0, 0.5, −0.5)", "conduction_bottom_at": "near k = (0.17, −0.04, 0.12)", "valence_spin_splitting_meV": 0, "valence_spin_splitting_coefficient_α_eV_Å": 0, "conduction_spin_splitting_meV": 0, "conduction_spin_splitting_coefficient_α_eV_Å": 0}, "structure": {"cell": {"a": 7.358, "b": 7.719, "c": 9.775, "alpha": 96.46, "beta": 104.41, "gamma": 99.06}, "sites": [["C", "2i", 0.1066, 0.033, 0.3366], ["C", "2i", 0.1268, 0.9873, 0.1997], ["C", "2i", 0.2181, 0.5061, 0.8215], ["C", "2i", 0.2282, 0.3207, 0.3333], ["C", "2i", 0.247, 0.2749, 0.1963], ["C", "2i", 0.2643, 0.6797, 0.7719], ["C", "2i", 0.294, 0.6882, 0.6353], ["C", "2i", 0.2883, 0.8349, 0.8668], ["C", "2i", 0.2873, 0.5106, 0.4047], ["C", "2i", 0.343, -0.0005, 0.83], ["C", "2i", 0.3528, 0.8551, 0.6006], ["C", "2i", 0.3769, 0.0086, 0.6973], ["H", "2i", 0.0476, 0.9333, 0.3918], ["H", "2i", 0.0844, 0.8502, 0.1467], ["H", "2i", 0.212, 0.4151, 0.5668], ["H", "2i", 0.2643, 0.8275, 0.9709], ["H", "2i", 0.3044, 0.3762, 0.1419], ["H", "2i", 0.3581, 0.1179, 0.9055], ["H", "2i", 0.3784, 0.8616, 0.4972], ["H", "2i", 0.4229, 0.1364, 0.6681], ["O", "2i", 0.3483, 0.6279, 0.344], ["N", "2i", 0.1578, 0.1997, 0.4039], ["N", "2i", 0.1964, 0.1075, 0.1291], ["N", "2i", 0.2638, 0.532, 0.5392], ["F", "2i", 0.0741, 0.3882, 0.7238], ["F", "2i", 0.1636, 0.5228, 0.9425], ["F", "2i", 0.3694, 0.4229, 0.8463]], "relaxed_in": "r²SCAN+rVV10", "starting_structure": "a measured one from the Crystallography Open Database"}, "ground_state": {"method": "r²SCAN+rVV10", "program": "dft", "energy_above_hull_meV_per_atom": 296, "magnetic_order": "none"}, "notes_on_the_results": {"notes": ["Without the coupling, neither edge is a threefold level that lies clear of the other bands, so no split-off energy is given.", "The remaining notes are on the crystal's structure and ground state.", "Its volume ends 6% smaller than in the measured structure from which it began. The calculation leaves out thermal and zero-point expansion."]}, "run_times": {"this_property": ["r²SCAN single point, 2 runs (54 atoms): 9 s (18 k-points) and 44 s (80 k-points) on 16 vCPUs (Intel Xeon).", "r²SCAN single point with band energies, 3 runs (54 atoms, 18 k-points): from 25 s (bands at 45 k-points) to 57 s (bands at 107 k-points) on 16 vCPUs (Intel Xeon), summing to 1.8 min.", "r²SCAN+SOC single point with band energies (54 atoms, 18 k-points, with a search for the band edges over many further k-points): 17 s on 16 vCPUs (AMD EPYC).", "Together these used 47 vCPU-minutes."]}}